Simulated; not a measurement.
{"formula": "CsSm2Ag3Te5", "space_group": "Cmcm", "property": "Bader charges", "method": {"name": "r²SCAN+rVV10, with Bader's analysis of the density", "program": "our DFT code", "known_error": "In our tests on ten compounds of lanthanides with 4f in the core, our DFT code's charge on the lanthanide was 0.03 to 0.08 e higher than VASP's, and no other element's differed by more."}, "notes": ["Sites are numbered by element in the order of the structure's list, and are given only where an element's atoms differ by 0.05 e or more.", "A Bader charge is not an oxidation state: in a salt it's usually smaller, and in an alloy it also counts how the atoms share the space.", "Our own script averages the atoms' charges, and gives any maximum of the density on a bond between two like atoms of a non-metal or metalloid to those atoms.", "The values leave out spin–orbit coupling.", "The remaining notes are on the crystal's structure and ground state.", "Sm is calculated as trivalent, with its 4f electrons held in the core, so their moment and levels are left out. Its PAW file is pslibrary's, regenerated with an added f projector that was set by agreement with VASP.", "Sm's empty 4f level may really lie below the conduction band, and narrow the gap.", "r²SCAN+rVV10 puts Cu's and Ag's filled d levels too high, so such a compound's gap is typically 0.6 to 1.1 eV too narrow, and can close.", "With spin–orbit coupling a gap in r²SCAN+rVV10 is usually too narrow, so it needn't be nearer the real one than the gap without.", "The ground state's values with spin–orbit coupling are our DFT code's without it, plus the changes that VASP finds in r²SCAN, since our DFT code can't add it with our PAW files that hold 4f electrons in the core."], "caution": "The crystal's structure or ground state is in some doubt; see the notes after the results.", "values": {"mean_charges_e": {"Cs": 0.77, "Ag": 0.11, "Sm": 1.75, "Te": -0.92}, "charges_of_unlike_sites_e": {"Ag1": 0.06, "Ag2": 0.13, "Te1": -0.87, "Te2": -0.98, "Te3": -0.88}, "mean_basin_volumes_Å3": {"Cs": 36.8, "Ag": 23.1, "Sm": 19.8, "Te": 40.0}}, "structure": {"cell": {"a": 4.576, "b": 16.157, "c": 18.693}, "sites": [["Cs", "4c", 0, 0.058, 0.25], ["Ag", "4c", 0, 0.3405, 0.25], ["Ag", "8f", 0, 0.4153, 0.5295], ["Sm", "8f", 0, 0.1912, 0.5937], ["Te", "4c", 0, 0.7442, 0.25], ["Te", "8f", 0, 0.1736, 0.0727], ["Te", "8f", 0, 0.4395, 0.1204]], "relaxed_in": "r²SCAN+rVV10", "starting_structure": "a measured one from the Crystallography Open Database"}, "ground_state": {"method": "r²SCAN+rVV10", "program": "our DFT code", "energy_above_hull_meV_per_atom": 0, "magnetic_order_without_4f_moments": "none"}, "notes_on_the_results": {"notes": ["The remaining notes are on the crystal's structure and ground state.", "The ground state's band edges weren't searched for again with spin–orbit coupling, so its gap with that may be too wide."]}, "run_times": {"this_property": ["Our DFT code, r²SCAN+rVV10 single point with Bader charges (22 atoms, 54 k-points): 35 s on 16 vCPUs (AMD EPYC)."]}}